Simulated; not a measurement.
{"subject": "A step of wet etching: the Si–N bond of Si(OH)₃–NHSi(OH)₃, attacked in water by H₃PO₄, with 3 further water molecules", "context": "The cluster is a free molecule that stands for one site of silicon nitride, with no lattice to hold it. The etchant is met in hot phosphoric acid. Clusters and etchants are crossed systematically, so this needn't be a workable etch, and one step's rate isn't a film's etch rate.", "cluster_smiles": "O[Si](O)(O)[NH:2][Si:1](O)(O)O", "etchant_smiles": "[OH:3]P(O)(O)=O", "numbered_atoms": "1 is the centre, 2 leaves it, and 3 or an atom like it attacks. Protons on N, O, S and halogens are free to move, so the names are of the starting forms.", "total_charge": 0, "method": {"search": "A learned potential (OrbMol-v2), with a correction for the solvent that we fitted to DFT, searched at random for the complexes, intermediates and saddles, with protons passing directly or by way of the other molecules. It kept only paths on which the named etchant breaks the named bond, though a water may bind the centre too, and which leave the cluster's other bonds whole. So an attack by another of the molecules, on another bond or on a capping group may be faster. Most of that search ran on a quicker network that we taught to copy the potential, which then refined the lowest. All structures are closed shells, so no path by way of radicals, or of the solid's own electrons and holes, was searched.", "structures_and_vibrations": "B3LYP-D4 in PySCF, in a C-PCM continuum of water with SMD's radii (but at least 2 Å for metals), then converged the lowest candidates, followed each saddle downhill to both its ends by relaxations in short steps, and gave the vibrations, by differences of its forces. Its basis is def2-SVP on H to F, and def2-TZVP on heavier atoms without the main groups' f functions, with diffuse functions on N, chalcogens and halogens. Every structure, vibration and energy here is from DFT or beyond. ", "energies": "Final energies are single points by PySCF, in the def2-TZVPD basis with density fitting, in SMD's continuum of water at 25 °C, with SMD18's radii for Br and I and at least 2 Å for each metal. Elements past Kr have def2's scalar-relativistic core potentials, and there is no other relativity, no spin–orbit coupling and no counterpoise correction. The second continuum is C-PCM, with 1.2 times the van der Waals radii (1.32 Å for H, and at least 2.4 Å for metals) and no surface tensions. The values in a vacuum are on the same structures. There most ions with two or more negative charges don't bind their last electrons, which only the basis holds in. CCSD(T) is a composite estimate of its basis limit in a vacuum, with ωB97M-V's solvation energy added: Hartree–Fock in quadruple zeta, MP2's correlation extrapolated from triple and quadruple zeta (both by PySCF), and Psi4's DLPNO-CCSD(T) less its local MP2 in triple zeta, with its normal cut-offs, but for a tight one on pairs and looser ones on triples. The bases are jun-cc-pV(n+d)Z for H, B to F and Al to Cl, cc-pwCVnZ for the d block, and aug-cc-pwCVnZ less its highest diffuse shell for the heavier p block, with core potentials from Cu on. The d block's outer cores and the heavier p block's d shells are correlated, and other cores are frozen. On 14 small reactions of ours, the local approximation was 0.014 eV (0.6% of their mean size) from canonical CCSD(T) on average, and at most 0.04 eV (3%), and bound every complex a little too weakly.", "charges_and_bond_orders": "Charges, Wiberg's bond orders (both in intrinsic atomic orbitals) and frontier levels are ωB97M-V's in SMD. Atoms are numbered by their lines in that point's own structure, and angles are in degrees.", "free_energies": "A free energy adds to each method's energy the zero-point and thermal terms of a rigid rotor and harmonic oscillator, with Grimme's free-rotor entropy for soft modes, at 1 mol/L. Each state is the lowest arrangement that was found for it, with no symmetry number or entropy of conformers, so values are for one bond. Changes of conformer and of hydrogen bonds, the moves of protons away from an intermediate's centre or within the reactants' and products' complexes, and a metal's uptake of water are all taken to be fast.", "barriers_and_rates": "The barrier is the largest rise in free energy along the path, from the separate reactants, their complex, or any intermediate that is reached before that rise's top. B3LYP-D4, with estimated thermal terms, judges which minima off the path are so reached. But where such a minimum seemed deep enough to raise the barrier, and its way in lay within about 30 kJ/mol of that top, ωB97M-V at 25 °C settles it for all methods. Every method's barrier is along the path that is lowest by ωB97M-V, which needn't be its own lowest. Rates are Eyring's, with no tunnelling or recrossing. The continuum is that of pure water at 25 °C at every temperature, which is a rough stand-in for a hot or concentrated bath, and its own entropy is counted in the energy. Bringing molecules together costs a gas's entropy here, so a barrier from the separate reactants probably grows too fast with temperature, by roughly 15 kJ/mol in 100 K, and these rates give no reliable activation energy."}, "known_errors": "These calculations missed their check against measurements, in every method. On 31 measured rates of molecules in water, ωB97M-V's barriers are 13 kJ/mol (17%) off on average, which is over a hundredfold in rate. It orders 49 of 53 clearly different pairs of molecules' rates rightly, but its differences are about as far off as the measured ones are large. Against 19 etch rates of Si, Ge and their compounds, each taken as one site's barrier, it's 27 kJ/mol (30%) off, and orders only 16 of 21 clear pairs rightly, so it doesn't predict selectivities. Its 22 activation energies are 30 kJ/mol (51%) too low on average. No molecule tested an oxidation, fluoride's attack on Si, or any bond of Si or Ge but Si–O, and nothing tested HfO₂, ZrO₂, a low-k film or any III–V compound but AlN. For Si–N bonds, ωB97M-V's barriers are 38 kJ/mol (40%) too low on average against six etch rates of silicon nitride, and they wrongly make it faster than silica in dilute HF. In our own tests, three new searches in place of the one, with an earlier and less thorough way of following them up, moved 102 barriers by 4 kJ/mol (6%) on average, 13 of them by over 10, and by at most 26. Converging and vibrating the structures again in a triple-zeta basis on every atom moved 21 smaller cases' barriers by 1.2 kJ/mol (1.4%) on average, and by at most 4. The forces leave out the grid's response. Adding it, on a finer grid, moved 34 structures' free energies by 0.3 kJ/mol on average (0.4% of a typical barrier), and by at most 3.", "separate_reactants": {"about": "The zero of every level is the cluster alone at 1 mol/L, and the etchant together with its waters at 1 mol/L, each in the continuum.", "cluster": {"centre": "Si6", "centre's_charge": 1.92, "centre's_neighbours": [{"atoms": "Si6–N5", "group": "NH(Si), which leaves", "length_ang": 1.708, "bond_order": 0.77, "charge": -1.23, "hydrogen_bonds_accepted": 0}, {"atoms": "Si6–O7", "group": "OH", "length_ang": 1.647, "bond_order": 0.72, "charge": -0.89, "hydrogen_bonds_accepted": 1, "angle_from_the_leaving_atom": 103}, {"atoms": "Si6–O8", "group": "OH", "length_ang": 1.639, "bond_order": 0.75, "charge": -0.91, "hydrogen_bonds_accepted": 0, "angle_from_the_leaving_atom": 115}, {"atoms": "Si6–O9", "group": "OH", "length_ang": 1.639, "bond_order": 0.75, "charge": -0.91, "hydrogen_bonds_accepted": 0, "angle_from_the_leaving_atom": 114}], "highest_filled_eV": -10.229, "lowest_empty_eV": 0.48, "imaginary_modes_counted_as_real_per_cm": ["21i"]}, "etchant_with_its_waters": {"molecules": "H₃PO₄ + 3 H₂O", "highest_filled_eV": -11.023, "imaginary_modes_counted_as_real_per_cm": ["14i"]}}, "mechanism": "associative: the centre takes a new group, and the bond breaks afterwards", "lowest_path_found": [{"point": "the reactants' complex", "molecules": "Si₂H₈NO₆⁺ + H₂PO₄⁻ + 3 H₂O", "free_energy_at_25_C_kJ_per_mol": {"ωB97M-V": 20.5, "PBE0-D3(BJ)": 9.8, "r²SCAN-D4": 5.0, "LC-ωPBE-D3(BJ)": 17.8, "ωB97M-V in C-PCM": 14.2}, "energy_without_thermal_terms_by_ωB97M-V_kJ_per_mol": -59.4, "centre": "Si6", "centre's_charge": 1.93, "centre's_neighbours": [{"atoms": "Si6–N5", "group": "NH₂(Si), which leaves", "length_ang": 1.828, "bond_order": 0.54, "charge": -1.01, "hydrogen_bonds_accepted": 0}, {"atoms": "Si6–O7", "group": "OH", "length_ang": 1.61, "bond_order": 0.81, "charge": -0.93, "hydrogen_bonds_accepted": 0, "angle_from_the_leaving_atom": 106}, {"atoms": "Si6–O8", "group": "OH", "length_ang": 1.62, "bond_order": 0.8, "charge": -0.9, "hydrogen_bonds_accepted": 0, "angle_from_the_leaving_atom": 100}, {"atoms": "Si6–O9", "group": "OH", "length_ang": 1.615, "bond_order": 0.81, "charge": -0.93, "hydrogen_bonds_accepted": 0, "angle_from_the_leaving_atom": 109}]}, {"point": "saddle 1", "what": "Between the two ends of its descents, Si6–O13 forms.", "unstable_mode_per_cm": "124i", "that_mode_mostly_changes": ["Si6–O13"], "free_energy_at_25_C_kJ_per_mol": {"ωB97M-V": 33.4, "PBE0-D3(BJ)": 34.1, "r²SCAN-D4": 25.7, "LC-ωPBE-D3(BJ)": 37.1, "ωB97M-V in C-PCM": 27.7}, "energy_without_thermal_terms_by_ωB97M-V_kJ_per_mol": -49.5, "centre": "Si6", "centre's_charge": 1.87, "centre's_neighbours": [{"atoms": "Si6–N5", "group": "NH₂(Si), which leaves", "length_ang": 1.888, "bond_order": 0.49, "charge": -0.97, "hydrogen_bonds_accepted": 0}, {"atoms": "Si6–O7", "group": "OH", "length_ang": 1.633, "bond_order": 0.76, "charge": -0.91, "hydrogen_bonds_accepted": 0, "angle_from_the_leaving_atom": 92}, {"atoms": "Si6–O8", "group": "OH", "length_ang": 1.623, "bond_order": 0.78, "charge": -0.92, "hydrogen_bonds_accepted": 0, "angle_from_the_leaving_atom": 95}, {"atoms": "Si6–O9", "group": "OH", "length_ang": 1.621, "bond_order": 0.8, "charge": -0.92, "hydrogen_bonds_accepted": 0, "angle_from_the_leaving_atom": 97}, {"atoms": "Si6–O13", "group": "O(P)", "length_ang": 2.381, "bond_order": 0.2, "charge": -1.01, "hydrogen_bonds_accepted": 1, "angle_from_the_leaving_atom": 176}]}, {"point": "intermediate 1", "what": "an adduct", "molecules": "Si₂H₁₀PNO₁₀ + 3 H₂O", "free_energy_at_25_C_kJ_per_mol": {"ωB97M-V": 16.1, "PBE0-D3(BJ)": 9.5, "r²SCAN-D4": 4.5, "LC-ωPBE-D3(BJ)": 11.8, "ωB97M-V in C-PCM": 12.5}, "energy_without_thermal_terms_by_ωB97M-V_kJ_per_mol": -72.4, "centre": "Si6", "centre's_charge": 1.87, "centre's_neighbours": [{"atoms": "Si6–N5", "group": "NH₂(Si), which leaves", "length_ang": 2.033, "bond_order": 0.39, "charge": -0.96, "hydrogen_bonds_accepted": 0}, {"atoms": "Si6–O7", "group": "OH", "length_ang": 1.672, "bond_order": 0.71, "charge": -0.89, "hydrogen_bonds_accepted": 1, "angle_from_the_leaving_atom": 84}, {"atoms": "Si6–O8", "group": "OH", "length_ang": 1.723, "bond_order": 0.63, "charge": -0.88, "hydrogen_bonds_accepted": 1, "angle_from_the_leaving_atom": 180}, {"atoms": "Si6–O9", "group": "OH", "length_ang": 1.673, "bond_order": 0.7, "charge": -0.89, "hydrogen_bonds_accepted": 1, "angle_from_the_leaving_atom": 84}, {"atoms": "Si6–O14", "group": "O(P)", "length_ang": 1.677, "bond_order": 0.6, "charge": -0.98, "hydrogen_bonds_accepted": 0, "angle_from_the_leaving_atom": 87}]}, {"point": "saddle 2", "what": "Between the two ends of its descents, H26 moves from O12 to O7.", "unstable_mode_per_cm": "692i", "that_mode_mostly_changes": ["O12–H26", "O7–H26"], "free_energy_at_25_C_kJ_per_mol": {"ωB97M-V": 16.5, "PBE0-D3(BJ)": 7.8, "r²SCAN-D4": 0.5, "LC-ωPBE-D3(BJ)": 9.6, "ωB97M-V in C-PCM": 13.6}, "energy_without_thermal_terms_by_ωB97M-V_kJ_per_mol": -60.6, "note": "By ωB97M-V, with the thermal terms, it lies under a neighbouring minimum, and so is no barrier from that side.", "centre": "Si6", "centre's_charge": 1.87, "centre's_neighbours": [{"atoms": "Si6–N5", "group": "NH₂(Si), which leaves", "length_ang": 1.951, "bond_order": 0.45, "charge": -0.96, "hydrogen_bonds_accepted": 0}, {"atoms": "Si6–O7", "group": "OH₂", "length_ang": 1.818, "bond_order": 0.49, "charge": -0.77, "hydrogen_bonds_accepted": 0, "angle_from_the_leaving_atom": 177}, {"atoms": "Si6–O8", "group": "OH", "length_ang": 1.649, "bond_order": 0.75, "charge": -0.9, "hydrogen_bonds_accepted": 0, "angle_from_the_leaving_atom": 88}, {"atoms": "Si6–O9", "group": "OH", "length_ang": 1.666, "bond_order": 0.71, "charge": -0.88, "hydrogen_bonds_accepted": 1, "angle_from_the_leaving_atom": 93}, {"atoms": "Si6–O14", "group": "O(P)", "length_ang": 1.68, "bond_order": 0.63, "charge": -0.98, "hydrogen_bonds_accepted": 0, "angle_from_the_leaving_atom": 87}], "other_changing_bonds": [{"atoms": "O7–H26", "length_ang": 1.184, "bond_order": 0.43}, {"atoms": "O12–H26", "length_ang": 1.229, "bond_order": 0.39}]}, {"point": "intermediate 2", "what": "an adduct", "molecules": "Si₂H₁₀PNO₁₀ + 3 H₂O", "free_energy_at_25_C_kJ_per_mol": {"ωB97M-V": 19.7, "PBE0-D3(BJ)": 11.8, "r²SCAN-D4": 6.1, "LC-ωPBE-D3(BJ)": 14.5, "ωB97M-V in C-PCM": 20.1}, "energy_without_thermal_terms_by_ωB97M-V_kJ_per_mol": -69.0, "centre": "Si6", "centre's_charge": 1.87, "centre's_neighbours": [{"atoms": "Si6–N5", "group": "NH₂(Si), which leaves", "length_ang": 1.981, "bond_order": 0.43, "charge": -0.97, "hydrogen_bonds_accepted": 0}, {"atoms": "Si6–O7", "group": "OH", "length_ang": 1.651, "bond_order": 0.75, "charge": -0.91, "hydrogen_bonds_accepted": 0, "angle_from_the_leaving_atom": 87}, {"atoms": "Si6–O8", "group": "OH₂", "length_ang": 1.844, "bond_order": 0.46, "charge": -0.72, "hydrogen_bonds_accepted": 0, "angle_from_the_leaving_atom": 177}, {"atoms": "Si6–O9", "group": "OH", "length_ang": 1.644, "bond_order": 0.75, "charge": -0.91, "hydrogen_bonds_accepted": 0, "angle_from_the_leaving_atom": 93}, {"atoms": "Si6–O14", "group": "O(P)", "length_ang": 1.663, "bond_order": 0.64, "charge": -0.99, "hydrogen_bonds_accepted": 0, "angle_from_the_leaving_atom": 88}]}, {"point": "saddle 3", "what": "Between the two ends of its descents, Si6–N5 breaks and H30 moves from O8 to O16.", "unstable_mode_per_cm": "427i", "that_mode_mostly_changes": ["O16–H30", "O8–H30"], "free_energy_at_25_C_kJ_per_mol": {"ωB97M-V": 34.0, "PBE0-D3(BJ)": 21.8, "r²SCAN-D4": 14.4, "LC-ωPBE-D3(BJ)": 27.4, "ωB97M-V in C-PCM": 32.5}, "energy_without_thermal_terms_by_ωB97M-V_kJ_per_mol": -50.4, "centre": "Si6", "centre's_charge": 1.88, "centre's_neighbours": [{"atoms": "Si6–N5", "group": "NH₂(Si), which leaves", "length_ang": 2.046, "bond_order": 0.4, "charge": -0.97, "hydrogen_bonds_accepted": 0}, {"atoms": "Si6–O7", "group": "OH", "length_ang": 1.652, "bond_order": 0.75, "charge": -0.9, "hydrogen_bonds_accepted": 0, "angle_from_the_leaving_atom": 90}, {"atoms": "Si6–O8", "group": "OH₂", "length_ang": 1.798, "bond_order": 0.49, "charge": -0.75, "hydrogen_bonds_accepted": 0, "angle_from_the_leaving_atom": 177}, {"atoms": "Si6–O9", "group": "OH", "length_ang": 1.644, "bond_order": 0.75, "charge": -0.91, "hydrogen_bonds_accepted": 0, "angle_from_the_leaving_atom": 91}, {"atoms": "Si6–O14", "group": "O(P)", "length_ang": 1.662, "bond_order": 0.64, "charge": -0.99, "hydrogen_bonds_accepted": 0, "angle_from_the_leaving_atom": 87}], "other_changing_bonds": [{"atoms": "O8–H30", "length_ang": 1.158, "bond_order": 0.47}, {"atoms": "O16–H30", "length_ang": 1.263, "bond_order": 0.37}]}, {"point": "the products' complex", "molecules": "SiH₄PO₇⁻ + SiH₆NO₃⁺ + 3 H₂O", "free_energy_at_25_C_kJ_per_mol": {"ωB97M-V": -48.8, "PBE0-D3(BJ)": -59.2, "r²SCAN-D4": -64.1, "LC-ωPBE-D3(BJ)": -50.7, "ωB97M-V in C-PCM": -56.2}, "energy_without_thermal_terms_by_ωB97M-V_kJ_per_mol": -128.5, "centre": "Si6", "centre's_charge": 1.95, "centre's_neighbours": [{"atoms": "Si6–N5", "group": "NH₃(Si), which leaves", "length_ang": 5.073, "bond_order": 0, "charge": -0.83, "hydrogen_bonds_accepted": 0}, {"atoms": "Si6–O7", "group": "OH", "length_ang": 1.616, "bond_order": 0.8, "charge": -0.94, "hydrogen_bonds_accepted": 0}, {"atoms": "Si6–O8", "group": "OH", "length_ang": 1.628, "bond_order": 0.77, "charge": -0.91, "hydrogen_bonds_accepted": 0}, {"atoms": "Si6–O9", "group": "OH", "length_ang": 1.639, "bond_order": 0.73, "charge": -0.9, "hydrogen_bonds_accepted": 1}, {"atoms": "Si6–O14", "group": "O(P)", "length_ang": 1.651, "bond_order": 0.67, "charge": -0.98, "hydrogen_bonds_accepted": 0}]}], "barrier": {"at_25_C_kJ_per_mol": {"ωB97M-V": 34.0, "PBE0-D3(BJ)": 34.1, "r²SCAN-D4": 25.7, "LC-ωPBE-D3(BJ)": 37.1, "ωB97M-V in C-PCM": 32.5}, "range_over_the_methods_kJ_per_mol": 11.4, "that_range_as_percent_of_ωB97M-V's_barrier": 33, "by_ωB97M-V_it_runs": "from the separate reactants to saddle 3", "its_parts_by_ωB97M-V_kJ_per_mol": {"energy_in_a_vacuum": -137.7, "the_continuum": 87.2, "zero_point_energy": 16.5, "thermal_enthalpy": -9.1, "minus_T_times_entropy": 77.0}, "the_same_rise_by_the_structures'_B3LYP-D4_kJ_per_mol": 22.6}, "rates": [{"celsius": 25, "barrier_by_ωB97M-V_kJ_per_mol": 34.0, "log10_of_the_rate_per_second_with_1_mol_per_L_of_etchant": {"ωB97M-V": 6.8, "PBE0-D3(BJ)": 6.8, "r²SCAN-D4": 8.3, "LC-ωPBE-D3(BJ)": 6.3, "ωB97M-V in C-PCM": 7.1}, "log10_of_the_dilute_rate_constant_from_the_separate_reactants_by_ωB97M-V_L_per_mol_s": 6.8}, {"celsius": 80, "barrier_by_ωB97M-V_kJ_per_mol": 48.0, "log10_of_the_rate_per_second_with_1_mol_per_L_of_etchant": {"ωB97M-V": 5.8, "PBE0-D3(BJ)": 5.9, "r²SCAN-D4": 7.2, "LC-ωPBE-D3(BJ)": 5.5, "ωB97M-V in C-PCM": 6.0}}, {"celsius": 160, "barrier_by_ωB97M-V_kJ_per_mol": 68.5, "log10_of_the_rate_per_second_with_1_mol_per_L_of_etchant": {"ωB97M-V": 4.7, "PBE0-D3(BJ)": 5.0, "r²SCAN-D4": 6.0, "LC-ωPBE-D3(BJ)": 4.7, "ωB97M-V in C-PCM": 4.9}}], "another_path": {"mechanism": "associative: the centre takes a new group, and the bond breaks afterwards", "points": ["the reactants' complex", "saddle 1", "intermediate 1", {"point": "saddle 4", "what": "Between the two ends of its descents, Si6–N5 breaks.", "unstable_mode_per_cm": "102i", "that_mode_mostly_changes": ["N5–Si6"], "free_energy_at_25_C_kJ_per_mol": {"ωB97M-V": 34.2, "PBE0-D3(BJ)": 24.7, "r²SCAN-D4": 16.8, "LC-ωPBE-D3(BJ)": 32.5, "ωB97M-V in C-PCM": 35.1}, "energy_without_thermal_terms_by_ωB97M-V_kJ_per_mol": -57.5, "centre": "Si6", "centre's_charge": 1.89, "centre's_neighbours": [{"atoms": "Si6–N5", "group": "NH₂(Si), which leaves", "length_ang": 2.286, "bond_order": 0.27, "charge": -0.99, "hydrogen_bonds_accepted": 0}, {"atoms": "Si6–O7", "group": "OH", "length_ang": 1.645, "bond_order": 0.76, "charge": -0.9, "hydrogen_bonds_accepted": 0, "angle_from_the_leaving_atom": 85}, {"atoms": "Si6–O8", "group": "OH", "length_ang": 1.71, "bond_order": 0.61, "charge": -0.86, "hydrogen_bonds_accepted": 1, "angle_from_the_leaving_atom": 179}, {"atoms": "Si6–O9", "group": "OH", "length_ang": 1.649, "bond_order": 0.74, "charge": -0.89, "hydrogen_bonds_accepted": 1, "angle_from_the_leaving_atom": 86}, {"atoms": "Si6–O14", "group": "O(P)", "length_ang": 1.66, "bond_order": 0.64, "charge": -0.98, "hydrogen_bonds_accepted": 0, "angle_from_the_leaving_atom": 80}]}, "the products' complex"], "barrier_at_25_C_kJ_per_mol": {"ωB97M-V": 34.2, "PBE0-D3(BJ)": 34.1, "r²SCAN-D4": 25.7, "LC-ωPBE-D3(BJ)": 37.1, "ωB97M-V in C-PCM": 35.1}}, "net_reaction": {"about": "That bond's reaction with the neutral reagent, between separate molecules in the continuum with no explicit water, each at 1 mol/L but for water, which is pure. Against eight measured equilibria, ωB97M-V's net reactions are 28 kJ/mol (109%) too favourable for the four in which HF replaces a borate's OH, and 6 (47%) off on average for the rest.", "smiles": "O=P(O)(O)O + O[Si](O)(O)N[Si](O)(O)O >> N[Si](O)(O)O + O=P(O)(O)O[Si](O)(O)O", "free_energy_at_25_C_kJ_per_mol": {"ωB97M-V": -34.0, "PBE0-D3(BJ)": -30.3, "r²SCAN-D4": -34.2, "LC-ωPBE-D3(BJ)": -32.1, "CCSD(T)": -34.5, "ωB97M-V in C-PCM": -38.4}, "energy_without_thermal_terms_by_ωB97M-V_kJ_per_mol": -31.4}, "starts_in_the_search": 10150, "series": ["Si(OH)₃ bound to N, in which what changes is the group that leaves", "M(OH)₃–NHM(OH)₃, in which what changes is the element M", "Si(OH)₃–NHSi(OH)₃ with each etchant"], "structures_ang": {"the separate cluster": ["O -0.896 0.297 1.940", "Si 0.588 0.713 1.385", "O 0.859 2.322 1.573", "O 1.784 0.120 2.341", "N 0.717 0.187 -0.244", "Si -0.351 -0.601 -1.319", "O -1.670 -0.917 -0.385", "O -0.733 0.260 -2.660", "O 0.286 -1.947 -2.003", "H -1.456 -0.188 1.298", "H 0.291 2.936 1.086", "H 1.889 -0.842 2.390", "H 1.627 0.395 -0.664", "H -2.486 -1.257 -0.782", "H -1.093 1.152 -2.542", "H 0.642 -2.630 -1.414"], "the reactants' complex": ["O -1.293 -0.953 0.101", "Si -1.981 0.450 0.508", "O -1.835 0.676 2.099", "O -3.501 0.690 0.005", "N -1.118 1.766 -0.408", "Si 0.634 2.201 -0.119", "O 1.510 0.997 -0.730", "O 0.730 3.568 -0.982", "O 0.863 2.462 1.458", "O 2.288 -0.875 0.946", "P 1.405 -1.104 2.144", "O 0.320 -2.234 1.843", "O 2.318 -1.794 3.253", "O 0.710 0.123 2.690", "O 2.090 -2.334 -1.367", "O -0.356 -1.630 -2.212", "O -1.046 0.924 -3.033", "H -0.996 -1.217 -0.832", "H -0.951 0.435 2.489", "H -4.235 0.152 0.339", "H -1.679 2.628 -0.324", "H 1.844 0.277 -0.117", "H 1.559 4.069 -1.034", "H 0.913 1.649 2.037", "H 2.184 -1.898 -0.485", "H -0.365 -1.903 1.204", "H 1.896 -1.896 4.123", "H 0.565 -1.926 -1.961", "H 2.171 -3.284 -1.192", "H -0.783 -2.393 -2.630", "H -0.778 -0.013 -2.888", "H -1.179 1.509 -1.441", "H -1.904 0.879 -3.483"], "saddle 1": ["O -2.796 0.584 0.997", "Si -3.013 -0.999 0.813", "O -4.585 -1.324 0.575", "O -2.557 -1.984 2.023", "N -2.093 -1.553 -0.661", "Si -0.295 -0.979 -0.730", "O -0.115 -1.117 0.887", "O -0.626 0.446 -1.433", "O 0.257 -2.170 -1.680", "O 2.794 2.116 0.022", "P 2.562 0.610 0.470", "O 4.045 0.114 0.783", "O 1.947 -0.181 -0.665", "O 1.785 0.524 1.759", "O 0.335 2.866 -0.597", "O 2.894 -2.017 -2.347", "O -0.612 1.944 1.783", "H -1.952 1.017 1.302", "H -5.153 -0.691 0.110", "H -1.592 -2.022 2.154", "H -2.131 -2.581 -0.705", "H 0.602 -0.606 1.344", "H -0.165 1.288 -1.213", "H 1.198 -2.177 -1.990", "H 1.936 2.542 -0.274", "H 4.635 0.070 0.011", "H -2.571 -1.242 -1.517", "H 0.032 3.696 -0.996", "H -0.117 2.779 0.278", "H 3.057 -1.665 -3.236", "H 2.802 -1.224 -1.765", "H -0.753 2.468 2.586", "H 0.244 1.467 1.912"], "intermediate 1": ["O -1.237 1.548 2.522", "Si -1.919 1.465 1.050", "O -1.322 2.472 -0.069", "O -3.505 1.796 1.236", "N -1.698 -0.211 0.469", "Si 0.042 -1.180 0.883", "O -0.491 -2.242 -0.294", "O 1.516 -2.003 1.226", "O -0.526 -1.143 2.456", "O 1.951 0.096 -1.837", "P 1.756 1.000 -0.575", "O 1.178 2.347 -0.851", "O 3.165 1.127 0.075", "O 0.823 0.226 0.410", "O -0.234 -0.803 -2.796", "O 4.008 -1.072 1.054", "O -1.883 1.375 -2.698", "H -0.887 0.693 2.852", "H -0.350 2.473 -0.323", "H -4.046 2.008 0.460", "H -2.447 -0.816 0.824", "H 0.110 -2.986 -0.456", "H 1.445 -2.906 1.567", "H 0.082 -1.519 3.110", "H 1.081 -0.247 -2.281", "H -1.818 -0.227 -0.550", "H 3.571 0.253 0.443", "H -0.488 -1.420 -2.081", "H -0.885 -0.057 -2.748", "H 3.114 -1.507 1.133", "H 4.502 -1.604 0.410", "H -2.835 1.202 -2.765", "H -1.773 1.862 -1.857"], "saddle 2": ["O 2.508 1.119 -0.237", "Si 2.339 -0.372 -0.827", "O 3.778 -1.147 -0.895", "O 1.602 -0.490 -2.254", "N 1.511 -1.356 0.444", "Si -0.427 -1.572 0.405", "O -2.239 -1.690 0.312", "O -0.208 -2.708 -0.771", "O -0.496 -1.976 2.020", "O -1.227 1.956 1.535", "P -1.555 1.256 0.162", "O -2.937 0.593 0.222", "O -1.342 2.241 -0.941", "O -0.514 0.063 0.030", "O 1.187 3.235 -1.083", "O -0.343 1.025 -3.188", "O -1.410 0.255 3.521", "H 1.987 1.911 -0.564", "H 4.454 -0.830 -1.513", "H 0.845 0.095 -2.557", "H 1.934 -2.292 0.473", "H -2.674 -2.270 0.956", "H -1.021 -3.080 -1.143", "H 0.320 -2.207 2.488", "H -1.321 1.344 2.338", "H -2.742 -0.618 0.289", "H 0.235 2.977 -1.010", "H 1.763 -0.930 1.346", "H 1.302 3.972 -0.465", "H -1.035 0.475 -3.586", "H -0.780 1.480 -2.428", "H -2.326 0.140 3.820", "H -1.166 -0.599 3.101"], "intermediate 2": ["O -1.223 2.263 1.348", "Si -2.283 1.746 0.241", "O -1.974 2.097 -1.300", "O -3.736 2.337 0.683", "N -2.322 -0.048 0.443", "Si -0.637 -1.064 0.675", "O -1.564 -2.427 0.590", "O 0.885 -2.078 0.909", "O -0.258 -0.282 2.071", "O 1.643 -0.781 -2.538", "P 0.994 0.343 -1.581", "O 0.297 1.382 -2.409", "O 2.090 0.797 -0.660", "O -0.125 -0.436 -0.777", "O 1.245 2.910 0.850", "O 3.002 -0.681 1.379", "O 1.737 -3.308 -1.212", "H -0.284 2.559 1.117", "H -1.115 1.834 -1.752", "H -4.519 2.153 0.141", "H -2.925 -0.287 1.241", "H -1.117 -3.272 0.745", "H 1.179 -2.632 0.110", "H -0.632 0.614 2.179", "H 1.137 -0.937 -3.354", "H -2.798 -0.469 -0.365", "H 2.770 -0.052 0.647", "H 1.611 2.176 0.294", "H 1.354 3.713 0.317", "H 1.713 -1.561 1.205", "H 2.982 -0.155 2.193", "H 1.107 -3.922 -1.622", "H 1.766 -2.531 -1.809"], "saddle 3": ["O -1.420 1.679 1.209", "Si -1.988 1.718 -0.315", "O -0.997 2.376 -1.401", "O -3.391 2.533 -0.437", "N -2.283 -0.009 -0.725", "Si -0.904 -1.460 -0.300", "O -1.881 -2.585 -1.014", "O 0.241 -2.783 0.115", "O -0.941 -1.061 1.294", "O 1.592 -0.067 -3.246", "P 1.534 0.010 -1.645", "O 1.456 1.456 -1.207", "O 2.691 -0.797 -1.150", "O 0.140 -0.659 -1.314", "O 1.196 1.942 1.433", "O 2.356 -2.127 1.085", "O 1.916 -0.255 2.940", "H -0.447 1.867 1.371", "H -0.035 2.087 -1.390", "H -4.126 2.350 0.167", "H -3.161 -0.312 -0.282", "H -2.690 -2.313 -1.467", "H 0.422 -3.424 -0.590", "H -1.234 -0.157 1.521", "H 0.928 0.482 -3.696", "H -2.474 -0.069 -1.733", "H 2.651 -1.591 0.292", "H 1.427 1.800 0.476", "H 1.567 2.804 1.677", "H 1.238 -2.506 0.635", "H 2.207 -1.457 1.814", "H 1.702 0.565 2.432", "H 2.709 -0.038 3.452"], "the products' complex": ["O -1.564 1.450 -0.195", "Si -0.658 2.188 0.911", "O -0.471 1.444 2.328", "O -1.236 3.693 1.078", "N 1.001 2.318 0.184", "Si -0.981 -2.245 -0.811", "O -0.668 -1.738 -2.313", "O -1.549 -3.771 -0.806", "O -2.010 -1.187 -0.099", "O 1.904 -0.326 0.157", "P 1.313 -1.413 1.012", "O 0.552 -0.984 2.235", "O 2.438 -2.422 1.521", "O 0.393 -2.346 0.099", "O -2.093 -1.675 2.501", "O 0.924 2.633 -2.625", "O 1.422 -0.080 -2.484", "H -1.739 0.471 -0.170", "H -0.066 0.527 2.347", "H -0.842 4.309 1.715", "H 1.462 1.376 0.207", "H 0.087 -1.103 -2.460", "H -2.364 -3.980 -1.286", "H -2.189 -1.346 0.876", "H -1.132 -1.465 2.578", "H 0.972 2.596 -0.827", "H 1.077 1.662 -2.707", "H 1.617 2.975 0.678", "H -2.544 -1.003 3.034", "H 1.715 -0.185 -1.540", "H 0.020 2.775 -2.944", "H 3.067 -2.709 0.836", "H 2.141 -0.439 -3.027"], "saddle 4": ["O -1.139 1.810 1.124", "Si -2.223 1.473 -0.045", "O -1.830 1.945 -1.540", "O -3.588 2.246 0.425", "N -2.452 -0.280 0.008", "Si -0.566 -1.553 0.231", "O -1.568 -2.831 -0.034", "O 0.839 -2.511 0.416", "O -0.394 -0.815 1.695", "O 1.516 -1.212 -2.927", "P 0.987 -0.015 -2.005", "O 0.322 1.057 -2.813", "O 2.179 0.399 -1.173", "O -0.135 -0.654 -1.097", "O 1.459 2.193 0.763", "O 3.014 -1.171 0.645", "O 2.098 0.198 2.603", "H -0.182 2.024 0.927", "H -1.026 1.606 -2.031", "H -4.401 2.112 -0.086", "H -3.084 -0.551 0.769", "H -2.502 -2.686 -0.232", "H 0.903 -3.281 -0.167", "H -0.774 0.084 1.767", "H 0.863 -1.545 -3.566", "H -2.899 -0.607 -0.855", "H 2.805 -0.522 -0.128", "H 1.778 1.643 0.003", "H 1.801 3.088 0.617", "H 2.227 -1.825 0.579", "H 2.788 -0.625 1.491", "H 1.962 1.046 2.122", "H 1.224 -0.242 2.513"]}, "run_times": ["search by a learned potential (OrbMol-v2) plus a model of solvation (33 atoms): 877 s on 32 vCPUs (Intel Xeon).", "convergence of saddles, with the descents to their ends, by B3LYP-D4 in C-PCM water, in PySCF, 4 runs (33 atoms): 922 to 1,187 s each on 16 vCPUs (AMD EPYC, Intel Xeon).", "relaxation of the lowest candidates by B3LYP-D4 in C-PCM water, in PySCF, 4 runs (33 atoms): 627 to 866 s each on 16 vCPUs (AMD EPYC, Intel Xeon).", "vibrations by B3LYP-D4 in C-PCM water, in PySCF, 8 runs (33 atoms): 1,162 to 1,707 s each on 32 vCPUs (AMD EPYC, Intel Xeon).", "def2-TZVPD single points in PySCF, in four functionals in SMD water, and in ωB97M-V also in C-PCM and a vacuum, 8 runs (33 atoms): 1,097 to 1,971 s each on 8 vCPUs (AMD EPYC, Intel Xeon).", "search by a learned potential (OrbMol-v2) plus a model of solvation, 4 runs (14 to 17 atoms): 177 to 428 s each on 16 vCPUs (AMD EPYC, Intel Xeon).", "relaxation of the lowest candidates by B3LYP-D4 in C-PCM water, in PySCF, 2 runs (14 to 16 atoms): 173 to 183 s each on 8 vCPUs (AMD EPYC, Intel Xeon).", "vibrations by B3LYP-D4 in C-PCM water, in PySCF, 4 runs (14 to 17 atoms): 183 to 213 s each on 16 vCPUs (AMD EPYC).", "relaxation of the lowest candidates by B3LYP-D4 in C-PCM water, in PySCF, 4 runs (8 to 17 atoms): 66 to 276 s each on 4 vCPUs (AMD EPYC, Intel Xeon).", "def2-TZVPD single points in PySCF, in four functionals in SMD water, and in ωB97M-V also in C-PCM and a vacuum, 6 runs (8 to 17 atoms): 85 to 315 s each on 4 vCPUs (AMD EPYC, Intel Xeon).", "search by a learned potential (OrbMol-v2) plus a model of solvation, 2 runs (8 to 10 atoms): 161 to 237 s each on 4 vCPUs (AMD EPYC).", "vibrations by B3LYP-D4 in C-PCM water, in PySCF, 2 runs (8 to 10 atoms): 79 to 106 s each on 4 vCPUs (AMD EPYC)."]}